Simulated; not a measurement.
{"formula": "YSiSe3", "space_group": "P2_1/c", "property": "point defect", "of": {"defect": "Si vacancy"}, "method": {"name": "r²SCAN supercell at one k-point, searched from several starting structures in PBEsol, corrected for its size, and set against HSE06's band edges", "program": "VASP 6.6.1, with our DFT code for the band edges and the permittivity, and pydefect 0.10.1 for the correction"}, "notes": ["Two or more of the vacancy's holes can bond the anions around it in many ways, and the search began from few of those. In our tests on cations' vacancies a wider one lowered some states by over 1 eV, and changed the stable charges of 25 of 38, mostly by adding a positive one low in the gap. So at the charges that hold that many holes the energy may be too high, and a stable charge or a level may be missing or wrong.", "The remaining notes are on the crystal's structure and ground state.", "The gap in r²SCAN is typically 20 to 30% too narrow, by our tests."], "caution": "Some of these results are doubtful; see the notes after them.", "structure": {"cell": {"a": 6.759, "b": 7.465, "c": 11.584, "beta": 122.96}, "sites": [["Y", "4e", 0.2043, 0.1239, 0.2512], ["Si", "4e", 0.1421, 0.6029, 0.0637], ["Se", "4e", 0.0806, 0.1747, 0.9275], ["Se", "4e", 0.2777, 0.6933, 0.9328], ["Se", "4e", 0.4171, 0.0267, 0.7646]], "relaxed_in": "r²SCAN", "starting_structure": "a calculated one from the Alexandria database"}, "values": {"host_band_gap_eV": 2.72, "stable_charges": [1, 0, -2, -3, -4], "further_charges_may_be_stable": true, "transition_levels": [{"charges": "+1/0", "above_valence_band_eV": 0.36, "below_conduction_band_eV": 2.36}, {"charges": "0/-2", "above_valence_band_eV": 1.09, "below_conduction_band_eV": 1.63}, {"charges": "-2/-3", "above_valence_band_eV": 2.35, "below_conduction_band_eV": 0.37}, {"charges": "-3/-4", "above_valence_band_eV": 2.39, "below_conduction_band_eV": 0.33}], "formation_energy_with_fermi_level_at_valence_band_top_eV": {"+2": 2.4, "+1": 1.69, "0": 2.05, "-1": 3.29, "-2": 4.23, "-3": 6.58, "-4": 8.97}, "formation_energy_with_fermi_level_in_mid_gap_eV": 1.51, "growth_for_these_energies": {"favours_the_defect": "most", "chemical_potentials_from_elements_at_0_K_eV": {"Si": 0.0}, "in_equilibrium_with": ["the phases into which the crystal would decompose, in its place", "elemental Si"]}, "unpaired_electrons": {"+1": 1, "0": 0, "-2": 0, "-3": 1, "-4": 0}, "capture_of_a_carrier": {"charge_before": 0, "captures": "electron", "zero_phonon_line_eV": 1.48, "relaxation_energy_eV": 1.16, "mean_phonon_energy_meV": 17, "huang_rhys_factor": 69.8, "classical_barrier_to_nonradiative_capture_eV": 0.02, "emission_peak_if_radiative_eV": null, "emission_width_at_300_K_eV": null}}, "ground_state": {"method": "r²SCAN", "program": "our DFT code", "energy_above_hull_meV_per_atom": 28, "magnetic_order": "none"}, "notes_on_the_results": {"notes": ["Charges from +2 to −4 were calculated, in a supercell of 60 atoms whose images lie 10.1 Å apart. There, at one mean-value k-point, away from Γ, VASP relaxed 21 defect structures with PBEsol, and then, with r²SCAN, the best at each charge that the defect held. A relaxation stops, often at its first step in the second functional, once it is predicted to gain under 4 meV more in the first or 8 meV in the second, and that gain is counted. One that runs out of steps may have up to 50 meV left. The size correction (after Kumagai and Oba) uses a static permittivity taken as 13.8 to 18.0 by axis. In our DFT code's perturbation theory with r²SCAN a polar vibration is too near zero in frequency to fix the permittivity, and that vibration is taken as real and very soft.", "Aligned by the mean electrostatic potential, HSE06's valence-band top lies 0.30 eV below r²SCAN's, and its conduction-band bottom 0.19 eV above r²SCAN's, whose gap is 2.23 eV with the supercell's settings. Unless it is said below, a deep level stays put while those edges move, so its depth changes by that edge's shift.", "The level (0/−2) takes more than one electron at once (negative U), and there the charge −1 lies 0.15 eV higher.", "At a charge of 0, one Se atom nearby moves 1.1 Å towards the site, and then has 1 Si at 2.33 Å, while 2 other Se atoms move 0.6 to 0.9 Å towards the site, and 4 atoms have between them formed 1 Se–Si bond of 2.33 Å and 1 Se–Se bond of 2.46 Å. At a charge of +1, with one unpaired electron and 79% of the atoms' spin on two Se, one Se atom nearby moves 1.3 Å towards the site, and then has 1 Si at 2.33 Å, while one other Se atom moves 0.9 Å towards the site, and 4 atoms have between them formed 1 Se–Si bond of 2.33 Å and 1 Se–Se bond of 2.46 Å. At a charge of −2, one Si atom nearby moves 1.1 Å, to lie between two empty sites, and then has 6 Se at 2.46 to 2.57 Å. At a charge of −3, with one unpaired electron and 31% of the atoms' spin on one Si, one Si atom nearby moves 1.1 Å, to lie between two empty sites, and then has 6 Se at 2.55 to 2.63 Å. At a charge of −4, one Si atom nearby moves 1.1 Å, to lie between two empty sites, and then has 6 Se at 2.66 to 2.78 Å.", "At a charge of +2 it or the atoms near it can rearrange, but the best such structure that was found misses being stable by 0.71 eV where it comes nearest: one Se atom nearby moves 1.3 Å towards the site, and then has 2 Se at 2.41 Å and 1 Y at 2.93 Å, while one other Se atom moves 1.1 Å towards the site, and 4 atoms have between them formed 2 Se–Se bonds of 2.41 Å and 1 Se–Si bond of 2.42 Å.", "These energies put the crystal 28 meV per atom above its competing phases of other formulas, which is within the functional's error, so it is taken as level with them, which narrows the chemical potentials' range or fixes them.", "At a charge of 0 the defect can capture an electron from the conduction-band bottom, which frees 1.48 eV. The atoms then move, by 11.5 amu^½ Å in mass-weighted distance, and give 1.16 eV to phonons, so the emission peaks at 0.31 eV. Of that relaxation, 0.11 eV is the correction for the cell's size, mostly for the ions' polarisation beyond it. The motion and its forces are only those within the cell. By the forces that set off that motion, the phonons' mean energy is 17 meV, and so the Huang–Rhys factor is 70. That makes the band 0.33 eV wide at half its height in the cold, and 0.59 eV at 300 K. The two states' parabolas cross 0.02 eV up, which is the classical barrier to capture without light. Any error in HSE06's gap passes into these energies. This capture is at the level (0/−1), 1.24 eV above the valence-band top and 1.48 eV below the conduction-band bottom. That isn't among the levels above, since the state at a charge of −1 misses being stable by 0.15 eV where it comes nearest. In that state, with one unpaired electron and 57% of the atoms' spin on one Se, its 3 nearest Se (at first 2.27 Å away) move by up to 0.1 Å outwards and 0.7 Å inwards, and its nearest Si (at first 2.27 Å away) moves about 0.2 Å inwards, and one Se and one Si have formed a bond of 2.33 Å. Stiff modes rule the phonons' mean energy, so the Huang–Rhys factor is a lower bound. By these energies so much of what the capture frees goes to phonons that it would hardly give light, so its peak and width are only for information. In our tests in GaN, this method's emission peaks were 0.15 to 0.9 eV too low.", "With the Fermi level less than 0.60 eV below the conduction-band bottom its energy is below zero, so it would form until it had pushed the Fermi level back.", "The size correction reaches 2.2 eV, so the energy at a charge of −4 is less sure. The charge −3 is stable by only 0.02 eV, which is within this method's error, so it may not be stable at all. Only the nearest neighbours are listed, so longer bonds may be left out. HSE06 often makes so wide a gap too narrow, by a few tenths of an eV or, in the widest, by over 2 eV, so levels may lie further from one edge or both than is given, and one just inside the true gap may be missed. The edges' error also passes into the formation energies of charged states, and of those with a shallow or localised carrier."], "on_the_method": {"known_error": "This sort of defect wasn't checked systematically, but donors' levels deeper than 0.1 eV were 0.4 eV from measured ones on average, and anion vacancies' 0.6 eV; formation energies were 0.5 eV off for Schottky and Frenkel pairs, nearly all in halides, and a like calculation of neutral oxygen vacancies was 0.8 eV off."}}, "run_times": {"this_property": ["Our DFT code, r²SCAN single point (20 atoms, 24 k-points): 16 s on 4 vCPUs (AMD EPYC).", "Our DFT code, HSE06 single point with band energies (20 atoms, 24 k-points, bands at 2 k-points): 2.2 min on 32 vCPUs (AMD EPYC).", "Our DFT code, r²SCAN single point with band energies (20 atoms, 36 k-points, bands at 4 k-points): 20 s on 4 vCPUs (AMD EPYC).", "Our DFT code, r²SCAN DFPT Γ-point phonons, permittivity and Born charges with their ground state (20 atoms, 36 k-points, further k-points of its own for the field's response): 90 s on 16 vCPUs (AMD EPYC).", "Our DFT code, r²SCAN DFPT Γ-point phonons with their ground state (20 atoms, 120 k-points): 3.3 min on 16 vCPUs (AMD EPYC).", "pydefect, finite-size charge corrections, 26 runs: 1 to 3 s each on 4 vCPUs, summing to 58 s.", "Its runs, timed or not, include those on the perfect crystal, and any on an element, but not those behind its hull of competing phases."]}}